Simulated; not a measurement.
{"formula": "Ba11(CN2)2N6", "space_group": "P4_2/mnm", "property": "spin–orbit splittings at the band edges", "method": {"name": "r²SCAN with spin–orbit coupling", "program": "dft", "known_error": "In our tests on 11 semiconductors with no atom heavier than tellurium, r²SCAN's split-off energies were typically 5% under the measured ones (in Carrier and Wei, arXiv:cond-mat/0403409), while its gaps are usually too narrow, and its spin splittings have had only one test against measurement (Sakano et al., arXiv:1205.3005)."}, "notes": ["The bands, and so the gap, were made self-consistent with spin–orbit coupling, with no atom moved.", "The crystal has an inversion, which with time reversal keeps every level twofold, so no band's spins are split."], "structure": {"cell": {"a": 16.278, "c": 4.1}, "sites": [["Ba", "2a", 0, 0, 0], ["Ba", "4f", 0.175, 0.175, 0], ["Ba", "8i", 0.1184, 0.617, 0], ["Ba", "8i", 0.2914, 0.4812, 0], ["C", "4g", 0.1778, 0.8222, 0], ["N", "4g", 0.124, 0.876, 0], ["N", "4g", 0.2313, 0.7687, 0], ["N", "4g", 0.4039, 0.5961, 0], ["N", "8i", 0.0342, 0.3135, 0]], "relaxed_in": "r²SCAN", "starting_structure": "a calculated one from the Materials Project"}, "values": {"r²SCAN_gap_without_the_coupling_eV": 0.62, "r²SCAN_gap_with_the_coupling_eV": 0.61, "valence_top_at": "R", "conduction_bottom_at": "Γ", "valence_spin_splitting_meV": 0, "valence_spin_splitting_coefficient_α_eV_Å": 0, "conduction_spin_splitting_meV": 0, "conduction_spin_splitting_coefficient_α_eV_Å": 0}, "ground_state": {"method": "r²SCAN", "program": "dft", "energy_above_hull_meV_per_atom": 29, "magnetic_order": "none"}, "notes_on_the_results": {"notes": ["Without the coupling, neither edge is a threefold level that lies clear of the other bands, so no split-off energy is given.", "The remaining notes are on the crystal's structure and ground state.", "At its size, the gap in r²SCAN is typically 20 to 40% too narrow, by our tests, and can be under half the real one."]}, "run_times": {"this_property": ["r²SCAN+SOC single point with band energies (46 atoms, 16 k-points, with a search for the band edges over many further k-points): 69 s on 16 vCPUs (AMD EPYC)."]}}